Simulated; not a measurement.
{"material": "amorphous Si₀.₅Zr₀.₅O₁.₇₁N₀.₁₉ on 4H-SiC", "family": "amorphous insulators on GaN and silicon carbide", "design": {"channel": "4H-SiC", "host": "Zr", "guest": "Si", "share": 0.5, "nitrogen": 0.1}, "what": "one cell of amorphous Si₀.₅Zr₀.₅O₁.₇₁N₀.₁₉", "formula": "Zr19N8O64Si19", "method": "Quenched from the melt with the learned potential PET-MAD, which also gave the vibrations, and relaxed with its cell in r²SCAN (our DFT code). The gap with vibrations is from one snapshot, so its difference from the gap at rest is noisy. A gap is at Γ. It passes over one filled level for every 20 anions, and up to as many empty ones that are spread over fewer than ten atoms. The optical permittivity is from r²SCAN in VASP.", "check_against_measurements": {"summary": "Barriers for holes were compared with 18 photoemission values from three groups, mostly of simple oxides on GaN. A change of insulator within one group's values was 0.63 eV off, against 1.03 eV for predicting no change, but among the metal oxides alone it was hardly better than predicting no change. Barriers for electrons failed the same check (1.6 eV off, no better than no change), and oxynitrides, the interface's own dipole and the other properties are unchecked.", "properties": {"barrier for holes": {"bar": "missed, with an error in a change of 0.63 eV, where 0.5 was allowed and predicting no change gives 1.03", "least_change_taken_as_resolved": "0.65 eV"}}, "failed": {"barrier for electrons": "an error in a change of 1.63 eV, against a bar of 0.50 and 1.60 for predicting no change"}}, "known_limit": "Against 12 measured cases on GaN and SiC, ten of this method's conduction edges were within about 0.8 eV, as often high as low. MgO's was about 3 eV too low, and that of an oxide of Al and Ti 1.5 eV too high. So a change in the barrier for electrons between insulators was no better than predicting none.", "caveats": ["By our own rule, a cell is partly crystallised if its cations' strongest Bragg peak is over half a perfect crystal's. Glassy ones have 0.15 to 0.4 of it, and some lie between.", "The hybrid's gaps of these glasses can miss those of real films by about 2 eV either way. Silica's is 9.9 eV against a measured 8.9 (Afanas'ev and Stesmans, 2000), and MgO's barriers on GaN are 2.3 eV for holes and 0.1 for electrons, against a measured 1.2 and 2.8 (Supardan and colleagues, 2019)."], "quench_ps": 13.8, "partly_crystallised": false, "density_g_cm3": 3.559, "optical_permittivity_zz": 3.15, "gap_ev": {"r2scan": 3.973, "hse06": 5.08, "dielectric_dependent_pbe0": 6.374, "dielectric_dependent_pbe0_with_vibrations": 6.059}, "cations": {"Si": {"anions_around": 4.0, "median_bond_angstrom": 1.628}, "Zr": {"anions_around": 5.579, "median_bond_angstrom": 2.102}}, "largest_force_left_ev_angstrom": 0.047, "structure_from_learned_potential": {"lattice_angstrom": [[11.661, 0.0, 0.0], [0.0, 11.661, 0.0], [0.0, 0.0, 11.661]], "sites_fractional": [["Si", 0.6012, 0.6522, 0.9005], ["O", 0.5155, 0.0355, 0.1615], ["O", 0.7759, 0.0163, 0.2443], ["Zr", 0.9906, 0.4124, 0.2015], ["O", 0.7367, 0.2256, 0.0831], ["Zr", 0.3558, 0.0209, 0.26], ["O", 0.9068, 0.7826, 0.6956], ["O", 0.3626, 0.0213, 0.9723], ["O", 0.7966, 0.5596, 0.6138], ["O", 0.389, 0.4238, 0.0771], ["O", 0.0415, 0.2075, 0.7709], ["O", 0.7773, 0.7677, 0.1535], ["O", 0.4572, 0.1361, 0.3482], ["Zr", 0.3364, 0.7083, 0.0485], ["O", 0.3784, 0.3298, 0.5017], ["Si", 0.5023, 0.349, 0.0549], ["O", 0.6539, 0.7557, 0.8255], ["Zr", 0.9014, 0.9721, 0.6753], ["O", 0.4678, 0.2221, 0.0108], ["O", 0.805, 0.4023, 0.2109], ["Zr", 0.3807, 0.1831, 0.8701], ["O", 0.6077, 0.4019, 0.4506], ["O", 0.2035, 0.8139, 0.022], ["Zr", 0.0337, 0.2207, 0.6068], ["O", 0.122, 0.7355, 0.3178], ["Si", 0.5375, 0.4199, 0.8285], ["N", 0.992, 0.9183, 0.8479], ["Si", 0.1375, 0.1628, 0.8586], ["O", 0.2262, 0.3518, 0.6786], ["Zr", 0.2398, 0.4518, 0.8174], ["O", 0.8947, 0.7206, 0.9288], ["N", 0.9769, 0.6052, 0.4609], ["O", 0.2948, 0.6021, 0.167], ["Zr", 0.7125, 0.199, 0.6871], ["Zr", 0.4915, 0.3166, 0.3616], ["O", 0.7171, 0.2153, 0.8555], ["Si", 0.8684, 0.445, 0.6612], ["Si", 0.2951, 0.2694, 0.5928], ["O", 0.2775, 0.9, 0.3414], ["O", 0.3873, 0.2001, 0.6768], ["O", 0.675, 0.2271, 0.3076], ["O", 0.6932, 0.5991, 0.9892], ["Si", 0.3033, 0.4631, 0.1859], ["N", 0.1746, 0.3977, 0.1667], ["O", 0.0557, 0.0218, 0.616], ["Zr", 0.8383, 0.6361, 0.0611], ["Si", 0.0379, 0.472, 0.4781], ["O", 0.3196, 0.6882, 0.4177], ["O", 0.0018, 0.2506, 0.1487], ["O", 0.4702, 0.5478, 0.5735], ["Si", 0.6599, 0.8626, 0.5207], ["Si", 0.8039, 0.2044, 0.963], ["O", 0.4023, 0.866, 0.1241], ["Si", 0.7123, 0.3056, 0.1947], ["O", 0.7503, 0.0152, 0.7535], ["N", 0.9893, 0.3996, 0.5968], ["Si", 0.4671, 0.0851, 0.6399], ["O", 0.9083, 0.2923, 0.9378], ["N", 0.2489, 0.8355, 0.767], ["O", 0.1945, 0.1868, 0.5419], ["O", 0.5872, 0.3981, 0.9562], ["Zr", 0.6176, 0.9186, 0.7987], ["Zr", 0.16, 0.2337, 0.099], ["O", 0.5839, 0.3535, 0.7159], ["O", 0.0826, 0.4338, 0.8718], ["O", 0.004, 0.3923, 0.369], ["O", 0.5742, 0.9359, 0.9656], ["O", 0.5815, 0.8885, 0.6305], ["Zr", 0.3367, 0.5265, 0.4643], ["Si", 0.9973, 0.6763, 0.3355], ["N", 0.0935, 0.0813, 0.9712], ["O", 0.2673, 0.6246, 0.9025], ["O", 0.3755, 0.0051, 0.5757], ["O", 0.8746, 0.4655, 0.7991], ["O", 0.2436, 0.5874, 0.6992], ["Zr", 0.8538, 0.7134, 0.5374], ["O", 0.1756, 0.4841, 0.4785], ["Si", 0.9711, 0.9997, 0.9717], ["Si", 0.2153, 0.6928, 0.786], ["O", 0.5749, 0.3499, 0.1761], ["Si", 0.4702, 0.9615, 0.0479], ["N", 0.2285, 0.2567, 0.9215], ["Si", 0.9511, 0.4209, 0.9073], ["O", 0.0761, 0.6921, 0.8055], ["O", 0.4872, 0.6871, 0.9692], ["O", 0.4043, 0.3806, 0.8379], ["O", 0.4932, 0.0522, 0.7751], ["Zr", 0.62, 0.4853, 0.5922], ["O", 0.5849, 0.1336, 0.5845], ["O", 0.8702, 0.1448, 0.6164], ["Zr", 0.2075, 0.9342, 0.9124], ["O", 0.7714, 0.3505, 0.6285], ["O", 0.959, 0.6094, 0.2186], ["O", 0.8547, 0.0754, 0.9665], ["N", 0.3804, 0.4397, 0.3088], ["Zr", 0.2201, 0.9503, 0.6302], ["O", 0.6843, 0.7247, 0.5012], ["O", 0.799, 0.8992, 0.5453], ["Si", 0.2243, 0.7851, 0.3998], ["O", 0.9101, 0.7871, 0.3641], ["O", 0.6138, 0.9315, 0.4092], ["Si", 0.968, 0.7744, 0.826], ["O", 0.9698, 0.9248, 0.0893], ["O", 0.1741, 0.8293, 0.5222], ["O", 0.935, 0.4896, 0.0275], ["Zr", 0.625, 0.0611, 0.2995], ["O", 0.2473, 0.1219, 0.1962], ["O", 0.228, 0.0766, 0.7855], ["Zr", 0.8695, 0.8839, 0.2184], ["O", 0.5699, 0.553, 0.8003]]}, "structure_after_r2scan": {"lattice_angstrom": [[11.731, -0.054, -0.075], [-0.054, 11.599, -0.006], [-0.075, -0.006, 11.668]], "sites_fractional": [["Si", 0.6013, 0.6523, 0.9009], ["O", 0.5174, 0.035, 0.1591], ["O", 0.777, 0.0179, 0.2416], ["Zr", 0.9918, 0.4137, 0.2003], ["O", 0.7361, 0.2265, 0.0828], ["Zr", 0.3584, 0.0197, 0.2569], ["O", 0.9064, 0.7824, 0.6961], ["O", 0.3624, 0.019, 0.9719], ["O", 0.7989, 0.5605, 0.6121], ["O", 0.3896, 0.4268, 0.0778], ["O", 0.041, 0.2074, 0.7712], ["O", 0.7801, 0.7688, 0.1529], ["O", 0.461, 0.1363, 0.3444], ["Zr", 0.3376, 0.7059, 0.0466], ["O", 0.3758, 0.3268, 0.5002], ["Si", 0.5012, 0.3507, 0.0558], ["O", 0.6554, 0.7561, 0.8269], ["Zr", 0.9002, 0.9733, 0.677], ["O", 0.4644, 0.2229, 0.0138], ["O", 0.8056, 0.4065, 0.2063], ["Zr", 0.3792, 0.1811, 0.8719], ["O", 0.6074, 0.4006, 0.4532], ["O", 0.2044, 0.8107, 0.0204], ["Zr", 0.034, 0.2201, 0.6066], ["O", 0.1235, 0.7356, 0.3177], ["Si", 0.5364, 0.4194, 0.828], ["N", 0.9917, 0.9176, 0.8508], ["Si", 0.137, 0.1631, 0.8594], ["O", 0.2248, 0.3499, 0.6764], ["Zr", 0.2392, 0.4502, 0.817], ["O", 0.8919, 0.719, 0.9283], ["N", 0.9783, 0.6064, 0.4614], ["O", 0.2952, 0.6043, 0.1685], ["Zr", 0.7123, 0.1979, 0.6882], ["Zr", 0.4911, 0.3168, 0.3626], ["O", 0.7151, 0.2148, 0.8564], ["Si", 0.8694, 0.4454, 0.6603], ["Si", 0.2935, 0.2672, 0.5919], ["O", 0.2799, 0.9, 0.3402], ["O", 0.3852, 0.1996, 0.678], ["O", 0.6793, 0.2289, 0.3064], ["O", 0.6919, 0.5986, 0.991], ["Si", 0.3048, 0.4649, 0.1866], ["N", 0.1759, 0.3989, 0.1661], ["O", 0.0532, 0.02, 0.6163], ["Zr", 0.838, 0.6353, 0.0624], ["Si", 0.0379, 0.4725, 0.4782], ["O", 0.3202, 0.6877, 0.4199], ["O", 0.0032, 0.2514, 0.1484], ["O", 0.4696, 0.5441, 0.5774], ["Si", 0.6619, 0.8626, 0.5187], ["Si", 0.8029, 0.2048, 0.9636], ["O", 0.4038, 0.8636, 0.1227], ["Si", 0.7126, 0.3079, 0.1935], ["O", 0.7506, 0.0156, 0.7532], ["N", 0.9882, 0.3992, 0.5957], ["Si", 0.4651, 0.0857, 0.6409], ["O", 0.9067, 0.2934, 0.938], ["N", 0.2444, 0.8358, 0.768], ["O", 0.1934, 0.182, 0.5416], ["O", 0.5851, 0.3983, 0.9566], ["Zr", 0.6177, 0.9184, 0.7972], ["Zr", 0.1603, 0.2342, 0.1007], ["O", 0.5831, 0.3523, 0.717], ["O", 0.0835, 0.4316, 0.873], ["O", 0.0044, 0.3935, 0.3671], ["O", 0.5725, 0.9338, 0.9636], ["O", 0.5844, 0.8861, 0.6286], ["Zr", 0.3365, 0.5254, 0.4661], ["Si", 0.9989, 0.6778, 0.3366], ["N", 0.093, 0.0825, 0.9723], ["O", 0.2661, 0.6223, 0.901], ["O", 0.3738, 0.0034, 0.5771], ["O", 0.8774, 0.4675, 0.7981], ["O", 0.2375, 0.5862, 0.6986], ["Zr", 0.8551, 0.7139, 0.5362], ["O", 0.1752, 0.483, 0.4782], ["Si", 0.9705, 0.0009, 0.9732], ["Si", 0.2112, 0.6919, 0.7858], ["O", 0.5756, 0.3518, 0.1764], ["Si", 0.4706, 0.9598, 0.0461], ["N", 0.2297, 0.2571, 0.9219], ["Si", 0.9524, 0.4217, 0.9069], ["O", 0.0736, 0.6909, 0.8083], ["O", 0.4869, 0.6867, 0.9663], ["O", 0.4035, 0.3807, 0.8362], ["O", 0.4928, 0.0515, 0.7753], ["Zr", 0.6208, 0.4857, 0.5942], ["O", 0.5821, 0.1348, 0.5859], ["O", 0.87, 0.1458, 0.6184], ["Zr", 0.2022, 0.9324, 0.9136], ["O", 0.77, 0.3514, 0.6313], ["O", 0.9595, 0.6105, 0.2194], ["O", 0.8547, 0.0757, 0.9676], ["N", 0.382, 0.4416, 0.3096], ["Zr", 0.2176, 0.9515, 0.6305], ["O", 0.6863, 0.7246, 0.4973], ["O", 0.7999, 0.9003, 0.5447], ["Si", 0.2265, 0.7854, 0.3998], ["O", 0.9132, 0.7888, 0.3649], ["O", 0.6166, 0.9331, 0.4076], ["Si", 0.9662, 0.7731, 0.8273], ["O", 0.9713, 0.9253, 0.0905], ["O", 0.1754, 0.8308, 0.5204], ["O", 0.9378, 0.4919, 0.0263], ["Zr", 0.6281, 0.0621, 0.2966], ["O", 0.2491, 0.1234, 0.198], ["O", 0.2257, 0.076, 0.7872], ["Zr", 0.8716, 0.8862, 0.2195], ["O", 0.5701, 0.553, 0.8001]]}, "run_times": ["r²SCAN and HSE06 on the channel's crystal in our DFT code (8 atoms): 8 s on 16 vCPUs (Intel Xeon).", "melt, quench and vibrations of the glass with PET-MAD, 6 runs (110 atoms): 989 to 2,189 s each on 4 vCPUs (AMD EPYC, Intel Xeon).", "r²SCAN relaxation of the glass in our DFT code, 6 runs (110 atoms): 156 to 483 s each on 16 vCPUs (AMD EPYC).", "levels of the glass in our DFT code, once with HSE06 and twice with dielectric-dependent PBE0, 6 runs (110 atoms): 229 to 581 s each on 16 vCPUs (AMD EPYC, Intel Xeon).", "melt and quench of the insulator on the channel with PET-MAD, 10 runs (284 atoms): 714 to 1,800 s each on 16 vCPUs (AMD EPYC, Intel Xeon).", "r²SCAN relaxation of the stack in our DFT code, 10 runs (380 atoms): 240 to 315 s each on 16 vCPUs (AMD EPYC)."]}